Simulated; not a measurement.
{"formula": "K5AgO2Cl2", "space_group": "Cmmm", "property": "spin–orbit splittings at the band edges", "method": {"name": "r²SCAN with spin–orbit coupling", "program": "dft", "known_error": "In our tests on 11 semiconductors with no atom heavier than tellurium, r²SCAN's split-off energies were typically 5% under the measured ones (in Carrier and Wei, arXiv:cond-mat/0403409), while its gaps are usually too narrow, and its spin splittings have had only one test against measurement (Sakano et al., arXiv:1205.3005)."}, "notes": ["The bands, and so the gap, were made self-consistent with spin–orbit coupling, with no atom moved.", "The crystal has an inversion, which with time reversal keeps every level twofold, so no band's spins are split.", "Coordinates of k are in the reciprocal axes of the conventional cell.", "The remaining notes are on the crystal's structure and ground state.", "r²SCAN+rVV10 puts Cu's and Ag's filled d levels too high, so such a compound's gap is typically 0.8 to 1.5 eV too narrow, and can close."], "values": {"r²SCAN_gap_without_the_coupling_eV": 2.41, "r²SCAN_gap_with_the_coupling_eV": 2.4, "valence_top_at": "near k = (0.58, 0, 0)", "conduction_bottom_at": "Γ", "valence_spin_splitting_meV": 0, "valence_spin_splitting_coefficient_α_eV_Å": 0, "conduction_spin_splitting_meV": 0, "conduction_spin_splitting_coefficient_α_eV_Å": 0}, "structure": {"cell": {"a": 9.004, "b": 10.494, "c": 5.209}, "sites": [["K", "2a", 0, 0, 0], ["K", "4e", 0.25, 0.25, 0], ["K", "4h", 0.28, 0, 0.5], ["Ag", "2b", 0.5, 0, 0], ["O", "4g", 0.2763, 0, 0], ["Cl", "4j", 0, 0.2011, 0.5]], "relaxed_in": "r²SCAN+rVV10", "starting_structure": "a calculated one, made by putting other elements into a structure from the Materials Project or the Crystallography Open Database and relaxing it with the learned potential PET-OMat"}, "ground_state": {"method": "r²SCAN+rVV10", "program": "dft", "energy_above_hull_meV_per_atom": 5, "magnetic_order": "none"}, "notes_on_the_results": {"notes": ["Without the coupling, neither edge is a threefold level that lies clear of the other bands, so no split-off energy is given."]}, "run_times": {"this_property": ["r²SCAN single point, 2 runs (10 atoms): 12 s (48 k-points) and 12 s (144 k-points) on 4 vCPUs.", "r²SCAN single point with band energies, 2 runs (10 atoms, 48 k-points): 9 s (bands at 20 k-points) and 24 s (bands at 68 k-points) on 4 vCPUs (AMD EPYC).", "r²SCAN+SOC single point with band energies (10 atoms, 48 k-points, with a search for the band edges over many further k-points): 6 s on 16 vCPUs (AMD EPYC).", "Together these used 5.4 vCPU-minutes."]}}